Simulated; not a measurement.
{"formula": "CeS", "space_group": "Fm-3m", "property": "a calculation that gave no result", "of": "relaxed structure and ground state", "method": {"name": "HSEsol", "program": "dft", "in_general": "The crystal is relaxed with density functional theory in a plane-wave PAW code, using HSEsol, a hybrid of PBEsol with a quarter of exact exchange at short range, with spin. DFT starts from a learned potential's guess (PET-MAD or PET-OMat) where that lies near the starting structure, and from the starting structure too where the guess goes far. A few collinear magnetic orders are tried wherever a moment survives, and the relaxation keeps the starting symmetry unless such an order lowers it. All this is at 0 K, for perfectly ordered crystals, without zero-point energy, spin–orbit coupling, a Hubbard U or long-range dispersion forces. Here r²SCAN relaxes each crystal first and searches its magnetic orders. HSEsol then relaxes it again on a coarser k-mesh, and its energy is corrected to the usual mesh by the change that r²SCAN shows between the two. In HSE06, where we tested it, that leaves an error of about 2 meV per atom in an insulator, and up to 20 in a metal. Where both functionals give a crystal no moments and a gap of over 0.15 eV, and r²SCAN shows that the coarser mesh displaces its structure, that is corrected in the same way."}, "notes": ["Its times may leave out other runs that it had begun."], "structure": {"relaxed_in": null, "starting_structure": "a measured one from the Crystallography Open Database", "before_relaxation": {"space_group": "Fm-3m", "cell": {"a": 5.778}, "sites": [["Ce", "4a", 0, 0, 0], ["S", "4b", 0.5, 0.5, 0.5]]}}, "notes_on_the_results": {"notes": ["The electrons did not reach self-consistency."]}, "run_times": {"this_calculation": ["r²SCAN single point, 7 runs: from 2 s (2 atoms, 10×10×10 k-mesh, light settings) to 22 s (8 atoms, 432 k-points, spin-polarised, light settings) on 4 vCPUs, summing to 63 s.", "r²SCAN single point (8 atoms, 1,024 k-points, spin-polarised): 57 s on 16 vCPUs (Intel Xeon).", "r²SCAN relaxation, 2 runs (2 atoms, spin-polarised): 22 s (2,000 k-points, 6 steps) and 28 s (16×16×16 k-mesh, 4 steps) on 4 vCPUs (AMD EPYC).", "r²SCAN relaxation (4 atoms, 2,048 k-points, spin-polarised, 4 steps): 56 s on 16 vCPUs (AMD EPYC).", "r²SCAN+U single point, 14 runs: from 3 s (2 atoms, 6×6×6 k-mesh, spin-polarised) to 34 s (4 atoms, 2,048 k-points, spin-polarised) on 4 vCPUs, summing to 2.6 min.", "r²SCAN+U single point (8 atoms, 1,024 k-points, spin-polarised): 53 s on 16 vCPUs (Intel Xeon).", "r²SCAN+U search for the lowest filling of the orbitals, 2 runs (spin-polarised, light settings): 8 s (8 atoms, 16 k-points) and 11 s (2 atoms, 4×4×4 k-mesh) on 4 vCPUs.", "HSEsol single point, 3 runs (spin-polarised): from 77 s (2 atoms, 1,024 k-points) to 19 min (8 atoms, 256 k-points) on 16 vCPUs, summing to 22 min.", "PBEsol+U single point, 4 runs (spin-polarised): from 2 s (2 atoms, 4×4×4 k-mesh) to 18 s (8 atoms, 16 k-points) on 4 vCPUs, summing to 28 s.", "PBEsol+U search for the lowest filling of the orbitals, 2 runs (spin-polarised, light settings): 3 s (2 atoms, 4×4×4 k-mesh) and 16 s (8 atoms, 16 k-points) on 4 vCPUs (AMD EPYC).", "HSEsol single point, with its SCF unconverged, 2 runs (8 atoms, 256 k-points, spin-polarised): 7.1 to 16 min each on 16 vCPUs (AMD EPYC).", "HSEsol relaxation, with its SCF unconverged, 2 runs (2 atoms, 1,024 k-points, spin-polarised): 21 to 39 s each on 16 vCPUs (AMD EPYC).", "Together these used 13 vCPU-hours."]}}